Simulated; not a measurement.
{"title": "First ligand exchange, on hydroxylated monoclinic ZrO₂(001), with 7.5 bridging OH per nm²: SiH₃(NiPr₂) binds at O–H and loses NiPr₂ as HNiPr₂", "sort": "first ligand exchange", "process": "Steps of this sort occur in a precursor's half-cycle of atomic layer deposition. These molecules and this surface are one of many combinations that were calculated for comparison, and need not be a working process.", "equation": "O–H* + SiH₃(NiPr₂) → O–SiH₃* + HNiPr₂", "notation": "A star marks what is bound to the surface. NiPr₂ is diisopropylamido.", "surface": "hydroxylated monoclinic ZrO₂(001), with 7.5 bridging OH per nm²", "molecules": ["SiH₃(NiPr₂), (diisopropylamino)silane (DIPAS)", "HNiPr₂, diisopropylamine"], "series": [{"series": "on several surfaces: SiH₃(NiPr₂) binds at X–H and loses NiPr₂ as HNiPr₂", "what_changes": "the surface", "here": "hydroxylated monoclinic ZrO₂(001), with 7.5 bridging OH per nm²"}], "method": {"slab": "The slab was cut from the bulk crystal, with 4 trilayers, of which the lowest is held. Water was split on it, at places that were sought with the learned potential PET-MAD and ranked in r²SCAN+rVV10. Its back has the same ending, which is held too. The cell has r²SCAN+rVV10's own lattice constants. For this record DFT relaxed all but the 36 held atoms of the slab's 120 (Zr₃₂H₁₆O₇₂), in a periodic cell of 10.26 by 10.46 Å at 90° (1.07 nm²) that is 30 Å high. Any DFT that went into making the slab beforehand, as for its lattice constants, was done in our DFT code, another plane-wave PAW code.", "dft": "Plane-wave PAW DFT in VASP 6.6.1, with a cutoff of 500 eV, the Γ point alone, Gaussian smearing of 0.01 eV and a dipole correction. Each gas is one molecule in a box, at the same cutoff. The PAW datasets are VASP's C_GW_new, H_GW, N_GW_new, O_GW_new, Si and Zr_sv_GW, whose projectors are applied in real space on slabs. Structures were converged on r²SCAN+rVV10's own forces, to 0.03 eV/Å unless a doubt says otherwise, by our optimiser, in which a learned potential only chooses the next point. Each energy is then a single point from a fresh start, with its total moment held at a whole number. Where a closed shell on a slab had orbitals that polarise easily, or a narrow gap, a start with opposed moments was tried too, and a triplet if that won, if the gap was narrow or, in r²SCAN+rVV10, if one atom had filled and empty levels close together. A molecule with a small gap was tried at other total moments. Other methods began from r²SCAN+rVV10's moments, and on a slab kept an open shell's total. The lowest state is given, and that search can miss a lower one. The values in HSE06-D3(BJ), rev-vdW-DF2 and RPBE are such single points on r²SCAN+rVV10's structures, and not those methods' own minima or saddles. RPBE has no dispersion term, so can put a state that dispersion binds, as it does a large adsorbed molecule, far too high. Short launches in RPBE start each run, seed its spins, and print the charges of r²SCAN+rVV10's orbitals, which they then hold still. Their energies and forces, of which VASP can warn, aren't used.", "search": "Paths were searched with the potential PET-MAD (PET-MAD-S 1.6, learned from r²SCAN without spin), with D3(BJ) added. From 9 choices of reacting atoms it relaxed 274 poses with the bonds half made, tried to climb from 33 of them to saddles, and drove the bonds from 20 other starts, and found 44 paths, repeats included. The choices were of these sorts: at an OH bonded to two Zr, with that group's own hydrogen; at an OH bonded to two Zr, with the proton of a neighbour, an OH bonded to two Zr; at an O atom bonded to two Zr, with the proton of a neighbour, an OH bonded to two Zr. A second learned potential made 185 further searches for saddles and relaxed 200 poses of the adsorbed gas. 7 of the lowest paths were then tried in DFT. Each saddle has a negative curvature in DFT, and was followed down on both sides. A lower path, or another reaction altogether, may exist. Any barrier between the gas and the path's start wasn't searched for in DFT.", "zero_point_terms": "They are harmonic, from the vibrations of 15 atoms at and around the reacting bonds, with all the others held. Each is for r²SCAN+rVV10's own states, and needn't suit a method whose value is between others. None is given for a value whose free molecule isn't wholly among those atoms. DFT's are from central differences of 0.03 Å, which soften the turning of an X–H, so that a free H₂'s or HF's reads up to about 200i cm⁻¹. "}, "known_errors": ["This sort of step missed our check against measurements. Against 4 measured apparent activation energies, of silanes with silica's OH and of water with Al–CH₃, with zero-point terms added, r²SCAN+rVV10 was off by 0.27 eV on average (31% of their mean size), and too low in 2. On the same structures the error was 0.26 eV (30%) in HSE06-D3(BJ), 0.28 eV (33%) in rev-vdW-DF2, 0.48 eV (56%) in RPBE. Of 5 differences over 0.3 eV between those cases, r²SCAN+rVV10 had the right sign in 3, and was off by 0.45 eV (55%) on average. One reference was measured in supercritical CO₂, and one is our slope through two measured rates. No barrier of a metal precursor, or on a nitride, was checked. As a rough test of energies, one molecule's ligand exchanges in r²SCAN+rVV10 released this share of a whole cycle's measured heat, which includes the film's condensation: 72% for Al₂O₃. These checks, and any counts of repeated searches, are from calculations in our DFT code, another code. On our DFT code's structures for 81 cases, VASP's barriers and energies differed from that code's by a mean 0.016 eV in r²SCAN+rVV10 (1.4% of their mean size), by 0.009 eV or less in HSE06-D3(BJ) and RPBE (under 1%), and by 0.031 eV in rev-vdW-DF2 (3%). In the 38 quickest of 64 cases that were repeated whole, r²SCAN+rVV10's values differed by a median 0.013 eV (1%). But three of those searches ended with another path or site, and had values up to fourfold, or 1.5 eV, apart.", "In 97 random steps of this kind, searched with one potential, a second search with twice the tries found a path more than 0.1 eV lower, or one with no barrier, in 16, where barriers averaged 0.9 eV. Three slower ones hadn't ended, and neither search can find a mechanism that wasn't among its routes.", "In our DFT code, a finer k-mesh moved barriers and reaction energies by under 0.01 eV on average (under 1%), and by 0.17 eV at most.", "Energies are electronic ones, extrapolated to no smearing, with no zero-point, thermal or entropy terms and no spin–orbit coupling. They hold for this slab and coverage, and the slab's size wasn't varied for this case."], "doubts": ["Some of these results are doubtful; see the notes after them."], "reacting_bonds": {"site_and_mechanism": "at an O atom bonded to two Zr, with the proton of a neighbour, an OH bonded to two Zr", "bonds_to_form": ["H120–N128", "Si121–O106"], "bonds_to_break": ["O116–H120"], "bonds_free_to_break_or_stay": ["Si121–N128"]}, "outcome": "4 saddles were found on the path. The path's largest rise is from the path's end to the products apart.", "values": [{"quantity": "barrier, with further reactions", "definition": "The energy of saddle 3 less that of intermediate 3. It's the path's largest rise from a minimum to a later saddle. In RPBE, another of the path's saddles or minima gives a larger value, which is the one given. It isn't that of the equation as written, since other bonds have changed too (in saddle 3, Si121–H123 parted).", "eV": {"r²SCAN+rVV10": 0.31, "HSE06-D3(BJ)": 0.25, "rev-vdW-DF2": 0.31, "RPBE": 0.52}, "agreement": "The slab's 3 methods with dispersion span 0.06 eV, or 19% of r²SCAN+rVV10's value.", "zero_point_term_to_add_eV": {"r²SCAN+rVV10": -0.05}}, {"quantity": "saddle's energy from the gas", "definition": "The energy of saddle 1 less that of the reactants apart. It's negative where the saddle lies below the gas's level. In RPBE, another of the path's saddles or minima gives a larger value, which is the one given.", "eV": {"r²SCAN+rVV10": -0.64, "HSE06-D3(BJ)": -0.8, "rev-vdW-DF2": -0.54, "RPBE": 1.03}, "agreement": "The slab's 3 methods with dispersion agree on the sign, and span 0.26 eV, or 41% of r²SCAN+rVV10's value. RPBE, without dispersion, has the opposite sign to r²SCAN+rVV10."}, {"quantity": "reverse barrier", "definition": "The energy of saddle 1 less that of the path's end. It's the largest such rise on the way back from the path's end. In RPBE, another of the path's saddles or minima gives a larger value, which is the one given.", "eV": {"r²SCAN+rVV10": 0.91, "HSE06-D3(BJ)": 0.94, "rev-vdW-DF2": 0.81, "RPBE": 0.83}, "agreement": "The slab's 3 methods with dispersion span 0.13 eV, or 14% of r²SCAN+rVV10's value.", "zero_point_term_to_add_eV": {"r²SCAN+rVV10": -0.05}}, {"quantity": "largest rise", "definition": "Each method's own largest rise from one state to a later one, between the reactants and the products, among the states that it calculated. In r²SCAN+rVV10 it's from the path's end to the products apart.", "eV": {"r²SCAN+rVV10": 0.78, "HSE06-D3(BJ)": 0.87, "rev-vdW-DF2": 0.66, "RPBE": 1.03}, "agreement": "The slab's 3 methods with dispersion span 0.21 eV, or 27% of r²SCAN+rVV10's value."}, {"quantity": "adsorption energy", "definition": "The energy of intermediate 1 less that of the reactants apart. It's negative where the gas binds. In that state O106–Si121 formed already, though none of the step's bonds has parted. Only places near the reacting sites were searched.", "eV": {"r²SCAN+rVV10": -0.98, "HSE06-D3(BJ)": -1.18, "rev-vdW-DF2": -0.79, "RPBE": 0.89}, "agreement": "The slab's 3 methods with dispersion agree on the sign, and span 0.39 eV, or 40% of r²SCAN+rVV10's value. RPBE, without dispersion, has the opposite sign to r²SCAN+rVV10."}, {"quantity": "reaction energy", "definition": "The energy of the products apart less that of the reactants apart. It's negative where the step releases energy. The surface after was relaxed from this path's end, and may not be in its lowest form.", "eV": {"r²SCAN+rVV10": -0.78, "HSE06-D3(BJ)": -0.88, "rev-vdW-DF2": -0.69, "RPBE": -0.36}, "agreement": "The slab's 3 methods with dispersion agree on the sign, and span 0.19 eV, or 24% of r²SCAN+rVV10's value. RPBE, without dispersion, has the same sign as r²SCAN+rVV10."}, {"quantity": "reaction energy to the lowest product found", "definition": "The same equation's energy, to the lowest product of a separate search over sites and conformers, which a learned potential proposed and DFT relaxed. No path to that product was calculated. This case's series take this value. Its route or site, before it relaxed: at an OH bonded to two Zr, with that group's own hydrogen. In it O114 is bonded to Si121, Zr97 and Zr94; Si121 is bonded to H123, H124, H122 and O114.", "eV": {"r²SCAN+rVV10": -0.94, "HSE06-D3(BJ)": -0.99, "rev-vdW-DF2": -0.87, "RPBE": -0.64}, "agreement": "The slab's 3 methods with dispersion agree on the sign, and span 0.12 eV, or 13% of r²SCAN+rVV10's value. RPBE, without dispersion, has the same sign as r²SCAN+rVV10."}, {"quantity": "reaction energy before anything leaves", "definition": "The energy of the path's end less that of the reactants apart.", "eV": {"r²SCAN+rVV10": -1.56, "HSE06-D3(BJ)": -1.75, "rev-vdW-DF2": -1.35, "RPBE": 0.2}, "agreement": "The slab's 3 methods with dispersion agree on the sign, and span 0.40 eV, or 26% of r²SCAN+rVV10's value. RPBE, without dispersion, has the opposite sign to r²SCAN+rVV10."}, {"quantity": "desorption energy of what leaves", "definition": "The energy of the products apart less that of the path's end. It includes the surface's relaxation afterwards, and no barrier to it was searched for.", "eV": {"r²SCAN+rVV10": 0.78, "HSE06-D3(BJ)": 0.87, "rev-vdW-DF2": 0.66, "RPBE": -0.56}, "agreement": "The slab's 3 methods with dispersion agree on the sign, and span 0.21 eV, or 27% of r²SCAN+rVV10's value. RPBE, without dispersion, has the opposite sign to r²SCAN+rVV10."}], "rate_constants": {"about": "log₁₀ of rates in s⁻¹ over one saddle at one site, by harmonic transition-state theory. Each takes its method's energies, and r²SCAN+rVV10's quantum vibrations of the atoms that the zero-point terms cover, with those under 50 cm⁻¹ raised to that. The spread is that of the methods with dispersion. It isn't the whole error, since tunnelling, other paths, anharmonic motion and the other atoms' entropy are left out. None is given where a barrier is too low for the theory, or from a molecule that the method binds by under 3kT. They haven't been checked against measurements, and aren't rates of growth or etching.", "tables": [{"of": "Backwards from the path's end over saddle 1. The molecule can desorb instead, so this doesn't rank gases by how readily they react. In RPBE another saddle or minimum gives a larger rise, so there the step is probably slower.", "rates": [{"celsius": 100, "log10_per_second": {"r²SCAN+rVV10": 1.0, "HSE06-D3(BJ)": 0.6, "rev-vdW-DF2": 2.4, "RPBE": null}, "spread_in_decades": 1.8}, {"celsius": 200, "log10_per_second": {"r²SCAN+rVV10": 3.5, "HSE06-D3(BJ)": 3.2, "rev-vdW-DF2": 4.6, "RPBE": null}, "spread_in_decades": 1.4}, {"celsius": 300, "log10_per_second": {"r²SCAN+rVV10": 5.1, "HSE06-D3(BJ)": 4.8, "rev-vdW-DF2": 6.1, "RPBE": null}, "spread_in_decades": 1.3}, {"celsius": 400, "log10_per_second": {"r²SCAN+rVV10": 6.3, "HSE06-D3(BJ)": 6.0, "rev-vdW-DF2": 7.1, "RPBE": null}, "spread_in_decades": 1.1}]}]}, "notes": ["Where two minima follow each other on the path, the saddle between them wasn't located. They can differ in conformation or in bonding.", "The first search's path had its top at -0.65 eV from the reactants apart in r²SCAN+rVV10, and a saddle at which none of the step's bonds was clearly changing. So the search was repeated from another seed. That gave a path whose saddles and end reach -0.64 eV, and whose last energy, with any further reactions, is -0.94 eV. It was less sound or not clearly better, so this record gives the first. The first's last energy is -0.78 eV.", "HSE06-D3(BJ)'s exact exchange is on VASP's coarser grid (PRECFOCK = Fast). "], "states": {"about": "All of these are r²SCAN+rVV10's, unless a key names another method. An atom's number is its place in the cell, and a bonded neighbour is any atom within about 1.3 times the sum of the covalent radii, which at a saddle can be a mere contact. Energies count from the surface before the step, with any arriving gas far away. An imaginary wavenumber is from DFT's curvature along a direction that the optimiser's model gave, so its size is roughly a lower limit. Stiff vibrations are the harmonic ones above 1300 cm⁻¹, of the atoms around the reacting bonds alone. A slab's gap and edges are those of the whole thin slab at its k-points, surface states and underside included, so they aren't the material's own. Where a molecule has no bound empty level, its LUMO is a state of its box. The dipole is the whole cell's, and is positive where its positive end is on top. Bader's charges are from VASP's smooth valence density, in basins that critic2 found, and in tests lay up to 0.23 e from those of our DFT code (about 6% of Si's, and 10% of H's). ", "in_order": [{"state": "the surface before the step", "is": "a minimum", "lengths_Å": {"O116–H120": 0.96}, "stiff_vibrations_per_cm": [3811], "bonded_neighbours_Å": {"O106": "Zr100 1.96, Zr96 2.02", "O116": "H120 0.96, Zr99 2.16, Zr96 2.22", "H120": "O116 0.96"}, "bader_charges_e": {"O106": -1.24, "O116": -1.34, "H120": 0.66}, "gap_eV": {"r²SCAN+rVV10": 4.4, "HSE06-D3(BJ)": 5.52}, "band_edges_from_the_vacuum_eV": {"r²SCAN+rVV10": {"highest_filled": -7.09, "lowest_empty": -2.7}, "HSE06-D3(BJ)": {"highest_filled": -7.86, "lowest_empty": -2.33}}, "dipole_e_Å": -0.02}, {"state": "the arriving gas", "is": "a molecule of SiC₆H₁₇N", "lengths_Å": {"Si121–N128": 1.72}, "stiff_vibrations_per_cm": [1367, 1401, 2144, 2209, 2221, 2992, 3025], "bonded_neighbours_Å": {"Si121": "H123 1.48, H124 1.48, H122 1.49, N128 1.72", "N128": "C126 1.47, C129 1.47, Si121 1.72"}, "bader_charges_e": {"Si121": 2.74, "N128": -1.56}, "homo_lumo_gap_eV": {"r²SCAN+rVV10": 4.94, "HSE06-D3(BJ)": 5.33}}, {"state": "the path's start", "is": "a minimum", "energy_eV": -0.89, "lengths_Å": {"H120–N128": 1.89, "Si121–O106": 3.16, "O116–H120": 0.99, "Si121–N128": 1.74}, "stiff_vibrations_per_cm": [1364, 1397, 2166, 2181, 2285, 3011, 3045, 3264], "bonded_neighbours_Å": {"O106": "Zr100 1.98, Zr96 2.02", "O116": "H120 0.99, Zr99 2.13, Zr96 2.16", "H120": "O116 0.99", "Si121": "H124 1.47, H122 1.49, H123 1.49, N128 1.74", "N128": "C126 1.49, C129 1.49, Si121 1.74"}, "bader_charges_e": {"O106": -1.24, "O116": -1.36, "H120": 0.67, "Si121": 2.73, "N128": -1.5, "sum over the atoms from the gas": 0.06}, "gap_eV": {"r²SCAN+rVV10": 3.62, "HSE06-D3(BJ)": 4.62}, "dipole_e_Å": 0.39}, {"state": "saddle 1", "is": "a saddle", "energy_eV": -0.64, "lengths_Å": {"H120–N128": 1.72, "Si121–O106": 2.25, "O116–H120": 1.01, "Si121–N128": 1.77}, "angles_deg": {"O116–H120–N128": 174, "Si121–N128–H120": 101, "N128–Si121–O106": 99}, "stiff_vibrations_per_cm": [1359, 1384, 1948, 2093, 2212, 2847, 3005, 3050], "bonded_neighbours_Å": {"O106": "Zr100 2.03, Zr96 2.05, Si121 2.25", "O116": "H120 1.01, Zr99 2.12, Zr96 2.15", "H120": "O116 1.01", "Si121": "H124 1.48, H122 1.50, H123 1.53, N128 1.77, O106 2.25", "N128": "C126 1.49, C129 1.49, Si121 1.77"}, "bader_charges_e": {"O106": -1.31, "O116": -1.36, "H120": 0.66, "Si121": 2.79, "N128": -1.48}, "gap_eV": {"r²SCAN+rVV10": 3.26, "HSE06-D3(BJ)": 4.25}, "dipole_e_Å": 0.17, "other_bonds_since_the_reactants": "Zr100–H123 formed"}, {"state": "intermediate 1", "is": "a minimum", "energy_eV": -0.98, "lengths_Å": {"H120–N128": 1.68, "Si121–O106": 1.72, "O116–H120": 1.02, "Si121–N128": 1.77}, "bonded_neighbours_Å": {"O106": "Si121 1.72, Zr100 2.15, Zr96 2.16", "O116": "H120 1.02, Zr99 2.13, Zr96 2.13", "H120": "O116 1.02", "Si121": "H122 1.51, H124 1.51, H123 1.74, O106 1.72, N128 1.77", "N128": "C129 1.49, C126 1.50, Si121 1.77"}, "bader_charges_e": {"O106": -1.48, "O116": -1.35, "H120": 0.65, "Si121": 2.89, "N128": -1.47}, "gap_eV": {"r²SCAN+rVV10": 3.13, "HSE06-D3(BJ)": 4.12}, "dipole_e_Å": 0.09, "other_bonds_since_the_reactants": "Zr100–H123 formed"}, {"state": "saddle 2", "is": "a saddle", "energy_eV": -0.9, "lengths_Å": {"H120–N128": 1.32, "Si121–O106": 1.71, "O116–H120": 1.19, "Si121–N128": 1.82}, "angles_deg": {"O116–H120–N128": 169, "Si121–N128–H120": 93, "N128–Si121–O106": 115}, "imaginary_wavenumber_per_cm": 588, "bonded_neighbours_Å": {"O106": "Si121 1.71, Zr100 2.13, Zr96 2.16", "O116": "H120 1.19, Zr99 2.09, Zr96 2.09", "H120": "O116 1.19, N128 1.32", "Si121": "H122 1.49, H124 1.52, H123 1.71, O106 1.71, N128 1.82", "N128": "H120 1.32, C129 1.50, C126 1.51, Si121 1.82"}, "bader_charges_e": {"O106": -1.48, "O116": -1.3, "H120": 0.58, "Si121": 2.88, "N128": -1.41}, "gap_eV": {"r²SCAN+rVV10": 3.6, "HSE06-D3(BJ)": 4.48}, "dipole_e_Å": 0.21, "other_bonds_since_the_reactants": "Zr100–H123 formed"}, {"state": "intermediate 2", "is": "a minimum", "energy_eV": -1.18, "lengths_Å": {"H120–N128": 1.02, "Si121–O106": 1.8, "O116–H120": 2.21, "Si121–N128": 2.03}, "other_bonds_since_the_reactants": "Zr100–H123 and O116–Si121 formed"}, {"state": "intermediate 3", "is": "a minimum", "energy_eV": -1.22, "lengths_Å": {"H120–N128": 1.02, "Si121–O106": 1.81, "O116–H120": 2.43, "Si121–N128": 2.05}, "bonded_neighbours_Å": {"O106": "Si121 1.81, Zr100 2.09, Zr96 2.11", "O116": "Si121 1.82, Zr96 2.15, Zr99 2.15", "H120": "N128 1.02", "Si121": "H124 1.51, H122 1.51, H123 1.69, O106 1.81, O116 1.82, N128 2.05", "N128": "H120 1.02, C129 1.51, C126 1.52, Si121 2.05"}, "bader_charges_e": {"O106": -1.42, "O116": -1.43, "H120": 0.45, "Si121": 2.92, "N128": -1.23}, "gap_eV": {"r²SCAN+rVV10": 2.96, "HSE06-D3(BJ)": 3.84}, "dipole_e_Å": 0.27, "other_bonds_since_the_reactants": "Zr100–H123 and O116–Si121 formed"}, {"state": "saddle 3", "is": "a saddle", "energy_eV": -0.91, "lengths_Å": {"H120–N128": 1.02, "Si121–O106": 1.75, "O116–H120": 2.43, "Si121–N128": 2.44}, "angles_deg": {"O116–H120–N128": 96, "Si121–N128–H120": 91, "N128–Si121–O106": 155}, "bonded_neighbours_Å": {"O106": "Si121 1.75, Zr96 2.15, Zr100 2.20", "O116": "Si121 1.66, Zr99 2.16, Zr96 2.26", "H120": "N128 1.02", "Si121": "H122 1.46, H124 1.49, O116 1.66, O106 1.75", "N128": "H120 1.02, C129 1.49, C126 1.50"}, "bader_charges_e": {"O106": -1.48, "O116": -1.5, "H120": 0.44, "Si121": 2.87, "N128": -1.15}, "gap_eV": {"r²SCAN+rVV10": 2.94, "HSE06-D3(BJ)": 3.85}, "dipole_e_Å": 0.28, "other_bonds_since_the_reactants": "Zr100–H123 and O116–Si121 formed, and Si121–H123 parted"}, {"state": "intermediate 4", "is": "a minimum", "energy_eV": -1.03, "lengths_Å": {"H120–N128": 1.02, "Si121–O106": 1.76, "O116–H120": 2.78, "Si121–N128": 2.28}, "other_bonds_since_the_reactants": "Zr100–H123 and O116–Si121 formed, and Si121–H123 parted"}, {"state": "saddle 4", "is": "a saddle", "energy_eV": -0.99, "lengths_Å": {"H120–N128": 1.02, "Si121–O106": 1.69, "O116–H120": 3.47, "Si121–N128": 3.29}, "angles_deg": {"O116–H120–N128": 80, "Si121–N128–H120": 94, "N128–Si121–O106": 171}, "bonded_neighbours_Å": {"O106": "Si121 1.69, Zr100 2.15, Zr96 2.17", "O116": "Si121 1.64, Zr99 2.13, Zr96 2.27", "H120": "N128 1.02", "Si121": "H122 1.46, H124 1.48, O116 1.64, O106 1.69", "N128": "H120 1.02, C129 1.48, C126 1.48"}, "bader_charges_e": {"O106": -1.5, "O116": -1.5, "H120": 0.4, "Si121": 2.92, "N128": -1.13}, "gap_eV": {"r²SCAN+rVV10": 2.71, "HSE06-D3(BJ)": 3.73}, "dipole_e_Å": 0.07, "other_bonds_since_the_reactants": "Zr100–H123 and O116–Si121 formed, and Si121–H123 parted"}, {"state": "intermediate 5", "is": "a minimum", "energy_eV": -1.46, "lengths_Å": {"H120–N128": 1.02, "Si121–O106": 1.78, "O116–H120": 4.28, "Si121–N128": 4.29}, "bonded_neighbours_Å": {"O106": "Si121 1.78, Zr96 2.10, Zr100 2.10", "O116": "Si121 1.72, Zr99 2.16, Zr96 2.20", "H120": "N128 1.02", "Si121": "H124 1.48, H122 1.49, H123 1.66, O116 1.72, O106 1.78, Zr100 2.93", "N128": "H120 1.02, C129 1.49, C126 1.49"}, "bader_charges_e": {"O106": -1.44, "O116": -1.47, "H120": 0.41, "Si121": 2.89, "N128": -1.14}, "gap_eV": {"r²SCAN+rVV10": 3.21, "HSE06-D3(BJ)": 4.22}, "dipole_e_Å": 0.07, "other_bonds_since_the_reactants": "Zr100–H123 and O116–Si121 formed"}, {"state": "the path's end", "is": "a minimum", "energy_eV": -1.56, "lengths_Å": {"H120–N128": 1.02, "Si121–O106": 1.84, "O116–H120": 4.69, "Si121–N128": 4.17}, "bonded_neighbours_Å": {"O106": "Si121 1.84, Zr100 2.07, Zr96 2.09", "O116": "Si121 1.70, Zr96 2.18, Zr99 2.19", "H120": "N128 1.02", "Si121": "H124 1.49, H122 1.50, H123 1.62, O116 1.70, O106 1.84", "N128": "H120 1.02, C126 1.48, C129 1.49"}, "bader_charges_e": {"O106": -1.41, "O116": -1.48, "H120": 0.46, "Si121": 2.88, "N128": -1.15}, "gap_eV": {"r²SCAN+rVV10": 3.08, "HSE06-D3(BJ)": 4.08}, "dipole_e_Å": 0.08, "other_bonds_since_the_reactants": "Zr100–H123 and O116–Si121 formed"}, {"state": "the surface after the step", "is": "a minimum", "lengths_Å": {"Si121–O106": 1.92}, "stiff_vibrations_per_cm": [1306, 1714, 2058, 2197], "bonded_neighbours_Å": {"O106": "Si121 1.92, Zr100 2.05, Zr96 2.08", "O116": "Si121 1.69, Zr99 2.18, Zr96 2.19", "Si121": "H124 1.48, H122 1.51, H123 1.58, O116 1.69, O106 1.92"}, "bader_charges_e": {"O106": -1.38, "O116": -1.48, "Si121": 2.86}, "gap_eV": {"r²SCAN+rVV10": 3.62, "HSE06-D3(BJ)": 4.56}, "band_edges_from_the_vacuum_eV": {"r²SCAN+rVV10": {"highest_filled": -6.65, "lowest_empty": -3.03}, "HSE06-D3(BJ)": {"highest_filled": -7.22, "lowest_empty": -2.66}}, "dipole_e_Å": -0.21, "other_bonds_since_the_reactants": "Zr100–H123 and O116–Si121 formed"}, {"state": "the leaving gas", "is": "a molecule of C₆H₁₅N", "lengths_Å": {"H120–N128": 1.02}, "stiff_vibrations_per_cm": [1303, 1328, 1340, 1485, 2897, 3005, 3440], "bonded_neighbours_Å": {"H120": "N128 1.02", "N128": "H120 1.02, C126 1.46, C129 1.46"}, "bader_charges_e": {"H120": 0.38, "N128": -1.14}, "homo_lumo_gap_eV": {"r²SCAN+rVV10": 4.99, "HSE06-D3(BJ)": 5.43}}]}, "structures": {"about": "Positions in Å of the reacting groups and the atoms that hold them, with the vacuum along +z. The slab is periodic in its plane, so two bonded atoms may be printed a cell apart. The minima and saddles are r²SCAN+rVV10's."}, "notes_on_the_results": {"doubts": ["By saddle 3, Si121–H123 parted too. The equation doesn't show that, and the energies include it.", "By intermediate 4, Zr100–H123 and O116–Si121 formed too. The equation doesn't show that, and the energies include it.", "At saddle 3 none of the step's own bonds is clearly forming or breaking: each is either well beyond a bond's length or little changed by the unstable mode, in which H122 moves most. So it's either a very loose saddle or that of another motion on the way, such as a group's turning. Values that rest on it are this path's, and a better path may lie lower.", "The barrier counts from intermediate 3, in which a bond has already changed, and which lies 0.24 eV below the whole adsorbed gas."]}, "run_times": ["search for the step's paths with the learned potential PET-MAD and D3(BJ), 2 runs (145 atoms): 6,994 to 7,235 s each on 16 vCPUs (Intel Xeon).", "first guesses at the step's saddles with the learned potential PET-MAD and D3(BJ), 2 runs (145 atoms): 536 to 572 s each on 16 vCPUs (AMD EPYC, Intel Xeon).", "searches for saddles and their ends with a learned potential, and not DFT, 6 runs (145 atoms): 21 to 329 s each on one shared H100.", "turning groups about their bonds, with no energies, 2 runs: 3 s each on 4 vCPUs (AMD EPYC, Intel Xeon).", "relaxations with a learned potential, and not DFT, 3 runs (123 to 145 atoms): 21 to 42 s each on one shared H100.", "checks of the proposed structures with the learned potential PET-MAD and D3(BJ), 3 runs (145 atoms): 100 to 1,375 s each on 8 vCPUs (AMD EPYC, Intel Xeon).", "r²SCAN+rVV10 relaxation in VASP, with the learned potential PET-MAD choosing the steps, 13 runs (120 to 145 atoms): 297 to 2,133 s each on 32 vCPUs (AMD EPYC, Intel Xeon).", "r²SCAN+rVV10 single point in VASP, after a rough start in RPBE, 29 runs (120 to 145 atoms): 250 to 936 s each on 32 vCPUs (AMD EPYC, Intel Xeon).", "r²SCAN+rVV10 relaxation of a molecule in VASP, with the learned potential PET-MAD choosing the steps, 4 runs (22 to 25 atoms): 161 to 618 s each on 8 vCPUs (AMD EPYC, Intel Xeon).", "r²SCAN+rVV10 single point of a molecule in VASP, after a rough start in RPBE, 4 runs (22 to 25 atoms): 152 to 354 s each on 8 vCPUs (AMD EPYC, Intel Xeon).", "r²SCAN+rVV10 search for saddles and their ends in VASP, with the learned potential PET-MAD choosing the steps, 6 runs (145 atoms): 5,474 to 17,033 s each on 32 vCPUs (AMD EPYC).", "search for the lowest product with the learned potential PET-MAD and D3(BJ) (145 atoms): 641 s on 16 vCPUs (AMD EPYC).", "relaxations with the learned potential PET-MAD and D3(BJ) (123 atoms): 119 s on 16 vCPUs (Intel Xeon).", "rev-vdW-DF2 single point in VASP, after a rough start in RPBE, 18 runs (120 to 145 atoms): 228 to 455 s each on 16 vCPUs (AMD EPYC, Intel Xeon).", "RPBE single point in VASP, after a rough start in RPBE, 18 runs (120 to 145 atoms): 204 to 390 s each on 16 vCPUs (AMD EPYC, Intel Xeon).", "HSE06-D3(BJ) single point in VASP, after a rough start in RPBE, 18 runs (120 to 145 atoms): 691 to 1,903 s each on 32 vCPUs (AMD EPYC, Intel Xeon).", "rev-vdW-DF2 single point of a molecule in VASP, after a rough start in RPBE, 3 runs (22 to 25 atoms): 113 to 179 s each on 8 vCPUs (AMD EPYC, Intel Xeon).", "RPBE single point of a molecule in VASP, after a rough start in RPBE, 3 runs (22 to 25 atoms): 45 to 101 s each on 8 vCPUs (AMD EPYC, Intel Xeon).", "HSE06-D3(BJ) single point of a molecule in VASP, after a rough start in RPBE, 3 runs (22 to 25 atoms): 69 to 118 s each on 8 vCPUs (AMD EPYC, Intel Xeon).", "r²SCAN+rVV10 force constants by finite differences in VASP, 17 runs (120 to 145 atoms): 3,053 to 11,803 s each on 32 vCPUs (AMD EPYC, Intel Xeon).", "r²SCAN+rVV10 force constants by finite differences in VASP, 3 runs (22 to 25 atoms): 3,128 to 5,791 s each on 8 vCPUs (AMD EPYC)."]}